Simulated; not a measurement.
{"formula": "PbUF6", "space_group": "Fm-3m", "property": "Bader charges", "method": {"name": "r²SCAN+U (U = 1 eV on uranium), with Bader's analysis of the density", "program": "our DFT code", "known_error": "In our tests on over 100 crystals, our DFT code's and VASP's mean charges of an element differed by 0.01 e in the median, and by about 0.3 e at most, in perchlorates, where our DFT code's match a calculation with all the electrons."}, "notes": ["A Bader charge is not an oxidation state: in a salt it's usually smaller, and in an alloy it also counts how the atoms share the space.", "Our own script averages the atoms' charges, and gives any maximum of the density on a bond between two like atoms of a non-metal or metalloid to those atoms.", "The values leave out spin–orbit coupling.", "The remaining notes are on the crystal's structure and ground state.", "The ground state's moments on uranium are the spins alone, without the orbital moments that spin–orbit coupling brings. The real moments on uranium, and their order, may be quite different, or they may vanish.", "An order of f orbitals can distort a crystal far more here than it really does.", "In our tests on UO₂, CeO₂ and CeF₃, the gap in r²SCAN+U was about 1 to 3 eV too narrow (against the measured gaps in Chen and Kaltsoyannis, J. Phys. Chem. C 126, 11426, 2022; Lukens et al., Chemical Science, 2023; and Itoh et al., Journal of Luminescence, 2009).", "With spin–orbit coupling a gap in r²SCAN+U is usually too narrow, so it needn't be nearer the real one than the gap without.", "r²SCAN+U can choose the wrong magnetic order, or give one to a crystal that really has none."], "caution": "The crystal's structure or ground state is in some doubt; see the notes after the results.", "structure": {"cell": {"a": 9.288}, "sites": [["Pb", "4a", 0, 0, 0], ["U", "4b", 0.5, 0.5, 0.5], ["F", "24e", 0.2643, 0, 0]], "relaxed_in": "r²SCAN+U (U = 1 eV on uranium)", "starting_structure": "a calculated one, made by putting other elements into a structure from the Materials Project or the Crystallography Open Database and relaxing it with the learned potential PET-OMat"}, "values": {"mean_charges_e": {"Pb": 1.68, "U": 2.87, "F": -0.76}, "mean_basin_volumes_Å3": {"Pb": 22.9, "U": 17.8, "F": 18.3}}, "ground_state": {"method": "r²SCAN+U", "program": "our DFT code", "energy_above_hull_meV_per_atom": 99, "magnetic_order": "ferromagnetic", "kind_of_order_is_decided_in_this_method": false}, "notes_on_the_results": {"notes": ["The basins leave out 25% of the cell, where the density is under 0.001 electrons per bohr³.", "The remaining notes are on the crystal's structure and ground state.", "The crystal lies 99 meV per atom above another structure of this formula, one built by analogy with a form of PbZrF₆, in space group Cmme.", "The magnetic order is undecided, since the lowest states are too close to rank with confidence.", "The gap depends on the order: in r²SCAN+U and on the same k-points, another state, with opposed spins and no net moment, has a gap that is 0.08 eV wider.", "An order of the f orbitals strains the crystal by up to 2.1% and shifts atoms by up to 0.01 Å, which is averaged out in the structure that is given."]}, "run_times": {"this_property": ["Our DFT code, r²SCAN+U single point with Bader charges (8 atoms, 6×6×6 k-mesh, spin-polarised): 45 s on 4 vCPUs (Intel Xeon)."]}}